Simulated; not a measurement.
{"formula": "SiC", "crystal": "4H-SiC", "space_group": "P6_3mc", "property": "how much a point defect lowers the lattice thermal conductivity", "of": {"defect": "H on C's site", "site": "2a (0, 0, 0.1874)", "charge": 0, "unpaired_electrons": 1, "masses_amu": {"H": 1.0, "C": 12.0}, "1e20_per_cm3_as_percent_of_the_atoms": 0.1}, "method": {"programs": "VASP 6.6.1, with our own scripts for the relaxations and force constants", "steps": ["The defect's spin and starting structure were taken from a separate search of ours in VASP, among several structures. By that search's energies in r²SCAN, set against HSE06's band edges, this is its stable charge for Fermi levels from 2.02 to 2.74 eV above the valence-band top, in a gap of 3.14 eV.", "The aim was to relax it in r²SCAN in supercells of 72 and 256 sites, and in HSE06 and PBEsol in 72, and to take its force constants from moving the nearby atoms by ±0.02 Å, for its scattering of phonons. The runs have a cutoff of 420 eV and one k-point, away from Γ, but for r²SCAN's relaxation in the small supercell, which has 3 symmetric ones."], "sites_in_the_supercells": {"small": 72, "large": 256}}, "no_result": "Its force constants in r²SCAN, in the small supercell, leave one distortion unstable, but relaxing along that gained under 1 meV. So either its well is too flat for these force constants to resolve, or the single k-point has softened it, and no harmonic scattering rates can be given.", "structure": {"host": {"cell_in_Å": {"r²SCAN": {"a": 3.076, "c": 10.071}, "HSE06": {"a": 3.069, "c": 10.048}, "PBEsol": {"a": 3.079, "c": 10.08}}, "sites_in_r²SCAN": [["Si", "2a", 0.0, 0.0, 0.0], ["Si", "2b", 0.3333, 0.6667, 0.25], ["C", "2a", 0.0, 0.0, 0.1874], ["C", "2b", 0.3333, 0.6667, 0.4381]], "starting_structure": "a calculated one from the Alexandria database"}}, "run_times": ["r²SCAN relaxation in VASP, 2 runs (72 atoms): 600 to 781 s each on 32 vCPUs (AMD EPYC, Intel Xeon).", "r²SCAN relaxation in VASP, 2 runs (72 atoms): 103 to 111 s each on 16 vCPUs (AMD EPYC, Intel Xeon).", "r²SCAN force constants in VASP, 4 runs (72 atoms): 1,571 to 2,154 s each on 16 vCPUs (AMD EPYC, Intel Xeon).", "the change in the force constants, and the supercell's stability: 2 s on 4 vCPUs (AMD EPYC)."]}